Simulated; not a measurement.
{"step": "H in the O vacancy → the vacancy + H on a nearby anion, in a cell of charge +1", "site": "a vacancy of O", "place": "0.3 Å into the amorphous Hf₀.₅Zr₀.₅O₂ from interface 1, amorphous Hf₀.₅Zr₀.₅O₂ under amorphous SiO₂", "stack": "amorphous Hf₀.₅Zr₀.₅O₂ on amorphous SiO₂", "series": ["the reactions of one O vacancy (at O71, a vacancy of O) in a stack of amorphous Hf₀.₅Zr₀.₅O₂ on amorphous SiO₂, by the reagent", "the step H in the O vacancy → the vacancy + H on a nearby anion, in a cell of charge +1, at the O vacancy of amorphous SiO₂ in a stack of amorphous Hf₀.₅Zr₀.₅O₂ on amorphous SiO₂, by its depth at interface 1, amorphous Hf₀.₅Zr₀.₅O₂ under amorphous SiO₂", "H in the O vacancy → the vacancy + H on a nearby anion, in a cell of charge +1, at the vacancy that O71 leaves in a stack of amorphous HfO₂ on amorphous SiO₂, and in stacks of the same bonding, by the share of Zr among Hf and Zr"], "model": "The clean cell has 225 atoms and is 11.0 × 11.0 Å in the plane. It repeats 12 Å of amorphous Hf₀.₅Zr₀.₅O₂ and 12 Å of amorphous SiO₂, with no vacuum. The periodic stack has 12 Å of amorphous Hf₀.₅Zr₀.₅O₂ and 12 Å of amorphous SiO₂, with two abrupt interfaces and no hydrogen. Both glasses were melted and quenched together, with walls to keep their cations from mixing, on the learned potential NEP89, and then annealed on the learned potential PET-MAD, while a restraint kept the layers from polarising along the normal. This one was chosen from 12 that r²SCAN relaxed, by their energies, gaps, built-in fields and odd coordinations. It was made with Hf, of which Zr then replaced half. r²SCAN aged it by keeping whichever of 483 local disturbances lowered it, and relaxed its atoms and its period at a fixed area. It is one model of many possible local structures.", "method": "Plane-wave PAW DFT in our DFT code, with waves that fade out about a cutoff of 510 eV and end at 561, the one k-point (¼, ¼, ¼) and 0.01 eV of Gaussian smearing. A model of springs sketched routes for this step, with its possible partners and the sides from which they meet. A learned potential followed those, and proposed 4 routes. The meta-GGA r²SCAN took a single point at each one's top, and relaxed the ends of the lowest 3, with all atoms free in a fixed lattice. It ran a climbing-image nudged elastic band of five inner images on 1 of them. The screened hybrid HSE06 then relaxed that route's ends and band again. The values in the double range-separated hybrid HISS are single points on HSE06's structures. A charge's periodic images are removed by this study's own solution of Komsa and Pasquarello's model for layered dielectrics. A band edge is the bulk's in the same functional, lined up by the potential in its layer. Every functional's start, top and end were solved with a search for lower electronic states. This is one step at one site of one model, and another mechanism can be lower. The energies have no vibrations, tunnelling or temperature.", "known_errors": "Against 10 measured activation energies of H₂'s reaction with dangling bonds and of the H's loss, with zero-point terms, HSE06 was 0.35 eV off on average (16% of their size). That missed our marks, but beat predicting no change between like cases. The others' mean misses were: HISS 0.36 eV (17%), r²SCAN 0.39 eV (18%). At the Si and Ge of a channel, its barriers counted from H₂ in the gas were on average 0.33 eV too low (21%), and its energies to free an H atom 0.48 eV too high (18%). Some of the measured barriers count from H₂ dissolved in the oxide, which could move that first error by 0.1 eV (6%) either way. Those are all in Si, SiGe, SiC or SiO₂, and no other material's, passivant's or step's energy was checked. In 162 cases drawn at random, a wider search from another seed found a top over 0.1 eV lower in r²SCAN for 11, by up to 1.05 eV (65% of its barrier). In 124 cases, VASP's r²SCAN barrier on the same structures differed by 0.01 eV on average (0.9%).", "notes": ["In HSE06 the program warned that an end may lie above its minimum, which would make the barrier from it too low.", "In r²SCAN the end lies under 0.03 eV below the top, and so is hardly a minimum.", "In r²SCAN another route's end, with the products placed otherwise, lies 0.98 eV under this one's, so the barrier from there is that much higher."], "conventions": "The reaction energy is the end's less the start's. Each is this route's own local minimum, with the reactants or the products side by side, and their lowest form can lie well under it. Atoms keep their numbers in the clean stack, but for added ones and the site's own H, which follow those, and z runs across the layers. Each near atom is given in one periodic image, so a bond may cross the cell's edge. An IAO charge is an atom's charge in our DFT code's intrinsic atomic orbitals. This thin cell's gap is wider than the bulk's, so it can hold a carrier on atoms that it would leave in a thick layer.", "bonds_in_HSE06": {"broken": ["Hf10–O220", "Si131–H226"], "formed": ["Zr19–Si131", "O100–H226"]}, "barrier_eV": {"HSE06": 2.08, "HISS": 2.32, "r²SCAN": 2.17}, "reverse_barrier_eV": {"HSE06": 0.08, "HISS": 0.13, "r²SCAN": 0.03}, "reaction_energy_eV": {"HSE06": 2.01, "HISS": 2.2, "r²SCAN": 2.14}, "agreement_of_the_functionals": {"spread_of_the_barrier": "0.24 eV, or 12% of HSE06's barrier", "all_give_the_reaction_energy_one_sign": true}, "paths": {"HSE06": {"distance_along_it_angstrom": [0.0, 0.67, 1.24, 1.95, 2.64, 3.34, 3.89], "uncorrected_energy_eV": [0.0, 0.02, 0.07, 0.6, 2.12, 2.06, 2.05], "lengths_angstrom": {"Hf10–O220": [2.83, 2.85, 2.98, 3.19, 3.23, 3.25, 3.26], "Zr19–Si131": [3.44, 3.4, 3.35, 3.14, 3.0, 2.93, 2.94], "Zr19–H226": [2.34, 2.31, 2.26, 2.2, 2.13, 2.28, 2.31], "O100–H226": [2.7, 2.65, 2.52, 1.95, 1.14, 1.0, 0.99], "Si131–H226": [1.49, 1.49, 1.49, 1.55, 2.08, 2.45, 2.51]}}, "r²SCAN": {"distance_along_it_angstrom": [0.0, 0.42, 0.84, 1.23, 1.72, 2.13, 2.68], "uncorrected_energy_eV": [0.0, 0.02, 0.12, 0.39, 1.56, 2.21, 2.18], "lengths_angstrom": {"Hf10–O220": [2.7, 2.8, 2.98, 3.11, 3.16, 3.18, 3.22], "Zr19–Si131": [3.44, 3.4, 3.33, 3.22, 3.08, 3.01, 2.96], "Zr19–H226": [2.34, 2.31, 2.27, 2.24, 2.15, 2.15, 2.28], "O100–H226": [2.76, 2.67, 2.46, 2.15, 1.58, 1.12, 1.01], "Si131–H226": [1.49, 1.49, 1.49, 1.51, 1.79, 2.15, 2.45]}}}, "hydrogen's_vibrations_in_r²SCAN": {"moving_atoms_with_all_others_held": ["H226"], "harmonic_modes_per_cm": {"start": [830, 968, 2142], "top": [375, 1009, 1663], "end": [654, 995, 2810]}, "note": "The top's unstable mode needs atoms that are held here, so it isn't among these, and the top's zero-point term keeps a mode too many.", "zero_point_energy_to_add_eV": {"barrier": {"H": -0.055, "D": -0.039}, "reverse_barrier": {"H": -0.088, "D": -0.062}, "reaction_energy": {"H": 0.032, "D": 0.023}}}, "rates": {"about": "Estimates as (kT/h) exp(−barrier/kT), with any zero-point term above, and with no entropy or tunnelling. They are for atoms that already lie as at that end, so the supply of a reactant isn't in them. A barrier under 0.15 eV has none, nor has a path with no top between its ends, or an end that is held or that lies over a dip. The isotope ratio is from the harmonic partition functions of the modes above. An error of 0.1 eV is a factor of 18 at 125 °C, and of 6 at 400 °C.", "forward at 125 °C": {"log10_per_second": {"HSE06": -12.7, "HISS": -15.8, "r²SCAN": -13.9}, "spread_in_decades": 3.1, "rate_over_that_with_D_for_every_moving_H": 1.4}, "forward at 400 °C": {"log10_per_second": {"HSE06": -2.0, "HISS": -3.8, "r²SCAN": -2.7}, "spread_in_decades": 1.8, "rate_over_that_with_D_for_every_moving_H": 1.2}}, "electrons_in_HSE06": {"gap of amorphous Hf₀.₅Zr₀.₅O₂, eV": 5.31, "start": {"iao_charges": {"H226": -0.22, "Si131": 1.59, "Zr19": 1.58, "O100": -0.81}, "localised orbitals over the valence edge of amorphous Hf₀.₅Zr₀.₅O₂": [{"eV": 5.17, "spin": "both", "filling": 0.0, "largest_shares": {"Zr19": 0.26, "Hf14": 0.07, "Zr1": 0.05, "O43": 0.05}}]}, "top": {"iao_charges": {"H226": 0.22, "Si131": 1.14, "Zr19": 1.51, "O100": -0.79}, "localised orbitals over the valence edge of amorphous Hf₀.₅Zr₀.₅O₂": [{"eV": 0.89, "spin": "both", "filling": 1.0, "largest_shares": {"Si131": 0.27, "H226": 0.22, "O100": 0.11, "O76": 0.09}}, {"eV": 5.25, "spin": "both", "filling": 0.0, "largest_shares": {"Zr19": 0.18, "Zr11": 0.06, "Hf14": 0.04, "Zr1": 0.03}}]}, "end": {"iao_charges": {"H226": 0.36, "Si131": 1.03, "Zr19": 1.49, "O100": -0.78}, "localised orbitals over the valence edge of amorphous Hf₀.₅Zr₀.₅O₂": [{"eV": 1.27, "spin": "both", "filling": 1.0, "largest_shares": {"Si131": 0.38, "H226": 0.14, "Zr19": 0.09, "O76": 0.09}}, {"eV": 5.21, "spin": "both", "filling": 0.0, "largest_shares": {"Zr19": 0.21, "Zr33": 0.05, "Zr1": 0.04, "Hf14": 0.04}}]}}, "ends_in_HSE06": {"start": [{"atom": "H226", "bonds_angstrom": {"Si131": 1.491, "Zr19": 2.343}, "bond_angles_degrees": [126.2]}, {"atom": "Si131", "bonds_angstrom": {"H226": 1.491, "O61": 1.597, "O76": 1.607, "O83": 1.631}, "bond_angles_degrees": [102.6, 108.7, 109.0, 111.1, 111.8, 113.4]}, {"atom": "Zr19", "bonds_angstrom": {"O209": 1.93, "O43": 1.96, "O100": 2.021, "O47": 2.081, "O198": 2.211, "H226": 2.343}}, {"atom": "O100", "bonds_angstrom": {"Zr19": 2.021, "Hf8": 2.074, "Zr25": 2.178}, "bond_angles_degrees": [105.7, 114.6, 137.6]}], "end": [{"atom": "H226", "bonds_angstrom": {"O100": 0.993}}, {"atom": "Si131", "bonds_angstrom": {"O61": 1.65, "O76": 1.672, "O83": 1.696, "Zr19": 2.939}, "bond_angles_degrees": [94.6, 101.4, 102.2, 103.1, 103.7, 145.8]}, {"atom": "Zr19", "bonds_angstrom": {"O209": 1.898, "O43": 2.024, "O47": 2.126, "O100": 2.152, "O198": 2.173, "Si131": 2.939}}, {"atom": "O100", "bonds_angstrom": {"H226": 0.993, "Zr19": 2.152, "Hf8": 2.198, "Zr25": 2.361}, "bond_angles_degrees": [86.4, 101.7, 103.8, 109.7, 115.0, 139.0]}]}, "near_atoms_in_HSE06_angstrom": {"start": {"H226": [-0.01, 0.29, 0.97], "O100": [0.66, 0.12, -1.64], "Si131": [-0.6, 0.77, 2.26], "Zr19": [1.51, 1.45, -0.38], "Hf8": [-1.23, -0.31, -2.37], "O193": [-2.03, 1.26, -1.43], "O177": [0.82, -2.65, -0.36], "O91": [-2.07, -1.73, -1.1], "O83": [-1.69, 1.87, 1.76], "O47": [0.09, 2.95, -0.6], "O61": [-1.28, -0.46, 3.0], "O198": [3.14, 0.01, -0.8], "Zr25": [1.85, -1.67, -2.0], "O209": [2.25, 1.43, 1.4], "O76": [0.48, 1.5, 3.21], "O220": [-0.11, -1.98, -2.87], "Zr23": [-1.94, 3.07, -0.31], "Hf10": [-1.04, -3.46, -0.65], "Si148": [2.07, 1.24, 2.99], "O88": [0.63, -2.17, 3.03], "O43": [2.47, 2.61, -1.63], "O163": [-0.91, 0.47, -4.24], "O64": [3.22, -0.77, -3.26], "Hf14": [3.72, 1.12, -2.53], "Zr1": [1.12, 4.51, -1.59]}, "top, those over 0.1 Å from the start": {"H226": [0.0, 0.0, 0.0], "O100": [0.38, -0.06, -1.07], "Si131": [-0.45, 0.7, 1.91], "Zr19": [1.54, 1.45, -0.2], "O177": [0.78, -2.77, -0.37], "O91": [-2.04, -1.83, -1.16], "O83": [-1.64, 1.87, 1.65], "O61": [-1.22, -0.5, 2.71], "O198": [3.03, -0.01, -0.81], "O209": [2.49, 1.4, 1.45], "O76": [0.5, 1.43, 3.05], "O220": [0.03, -1.74, -2.97], "Hf10": [-1.1, -3.56, -0.56], "O88": [0.66, -2.18, 3.13]}, "end, those over 0.1 Å from the start": {"H226": [0.0, -0.33, -0.19], "O100": [0.37, -0.14, -1.09], "Si131": [-0.38, 0.79, 2.02], "Zr19": [1.51, 1.42, -0.14], "Hf8": [-1.37, -0.34, -2.42], "O177": [0.77, -2.81, -0.38], "O91": [-2.03, -1.87, -1.18], "O61": [-1.18, -0.4, 2.83], "O198": [3.0, -0.05, -0.75], "Zr25": [1.83, -1.78, -1.95], "O209": [2.45, 1.63, 1.5], "O220": [0.01, -1.76, -3.0], "Hf10": [-1.11, -3.61, -0.56], "O43": [2.37, 2.51, -1.61], "O64": [3.13, -0.8, -3.22], "Hf14": [3.65, 1.07, -2.47]}}, "run_times": ["r²SCAN relaxation in our DFT code (225 atoms): 88 s on 16 vCPUs (AMD EPYC).", "r²SCAN single point with a search for lower states in our DFT code, 4 runs (225 atoms): 170 to 407 s each on 16 vCPUs (AMD EPYC, Intel Xeon 6975P-C).", "sketches of the reaction's routes from a model of springs: 3 s on 2 vCPUs (AMD EPYC).", "searches for saddles and their ends with a learned potential, and not DFT (225 atoms): 15 s on one shared H100.", "r²SCAN single point in our DFT code, 4 runs (225 atoms): 38 to 65 s each on 16 vCPUs (AMD EPYC, Intel Xeon).", "r²SCAN relaxation of a reaction's end in our DFT code, 6 runs (225 atoms): 98 to 385 s each on 16 vCPUs (AMD EPYC, Intel Xeon).", "r²SCAN elastic band in our DFT code (225 atoms): 1,096 s on 16 vCPUs (AMD EPYC).", "HSE06 relaxation in our DFT code (225 atoms): 561 s on 16 vCPUs (AMD EPYC).", "HSE06 single point with a search for lower states in our DFT code (225 atoms): 45 s on one H200.", "HSE06 relaxation of a reaction's end in our DFT code (225 atoms): 19 s on one H100.", "HSE06 relaxation of a reaction's end in our DFT code (225 atoms): 818 s on 16 vCPUs (Intel Xeon 6975P-C).", "HSE06 elastic band in our DFT code (225 atoms): 4,137 s on 32 vCPUs (Intel Xeon).", "HSE06 single point with a search for lower states in our DFT code, 3 runs (225 atoms): 1,685 to 2,661 s each on 32 vCPUs (AMD EPYC 9755, Intel Xeon).", "HISS single point with a search for lower states in our DFT code, 3 runs (225 atoms): 1,631 to 1,947 s each on 32 vCPUs (AMD EPYC 9755, Intel Xeon).", "HISS single point with a search for lower states in our DFT code (225 atoms): 69 s on one H200.", "r²SCAN displacements of hydrogen in our DFT code, 3 runs (225 atoms): 139 to 440 s each on 16 vCPUs (AMD EPYC, Intel Xeon 6975P-C, Intel Xeon Platinum 8375C)."]}